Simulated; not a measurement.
{"formula": "Au5SnSb2", "space_group": "P2_1/m", "property": "plasma frequency and Fermi velocity", "method": {"name": "r²SCAN", "program": "The DFT code and BoltzTraP2 26.3.1", "known_error": "In our tests on 28 metals, its plasma frequencies missed the measured ones by 13% in the median and were mostly too high, most of all in the magnets Fe and FeSn, at 1.7 and 2.6 times the measured."}, "notes": ["BoltzTraP2 interpolated the bands from 3575 irreducible k-points. The sums over the Fermi surface are at 300 K, without spin–orbit coupling. The plasma frequency is Drude's, unscreened. All electrons are taken to have one mean free path λ, which isn't calculated. Correlations that make electrons heavier are left out."], "structure": {"cell": {"a": 4.262, "b": 12.258, "c": 6.981, "beta": 101.3}, "sites": [["Au", "2e", 0.0165, 0.25, 0.1779], ["Au", "4f", 0.2372, 0.082, 0.9585], ["Au", "4f", 0.2688, 0.1366, 0.5649], ["Sn", "2e", 0.8323, 0.25, 0.7729], ["Sb", "4f", 0.3332, 0.5805, 0.6907]], "relaxed_in": "r²SCAN", "starting_structure": "a calculated one from the Alexandria database"}, "values": {"plasma_frequency_eV": 4.23, "rms_fermi_velocity_1e5_m_per_s": 6.72, "resistivity_times_mean_free_path_1e-16_ohm_m2": 19.7, "lowest_plasma_frequency_eV": 4.0, "highest_plasma_frequency_eV": 4.59, "resistivity_times_mean_free_path_along_best_axis_1e-16_ohm_m2": 17.2, "resistivity_times_mean_free_path_along_worst_axis_1e-16_ohm_m2": 21.8}, "ground_state": {"method": "r²SCAN", "program": "dft", "energy_above_hull_meV_per_atom": 42, "magnetic_order": "none"}, "notes_on_the_results": {"notes": ["The plasma frequency is 4.59 eV at 13° from a, 4.07 at 13° from the normal to the ab plane and 4.00 along b, with a root mean square of 4.23. On their own k-mesh, these sums have 0.34 states per eV and atom at the Fermi level.", "The resistivity times λ is 17.2 × 10⁻¹⁶ Ω m² at 11° from a, 20.7 at 11° from the normal to the ab plane and 21.8 along b, with a harmonic mean of 19.7."]}, "run_times": {"this_property": ["r²SCAN single point with band energies, 15 runs (16 atoms, 144 k-points): from 33 s (bands at 80 k-points) to 1.8 min (bands at 596 k-points) on 16 vCPUs, summing to 19 min.", "BoltzTraP2, band interpolation and Boltzmann transport, 4 runs (16 atoms, 10 bands): from 5 s (80 irreducible k-points) to 12 s (1,316 irreducible k-points) on 4 vCPUs (Intel Xeon), summing to 35 s.", "BoltzTraP2, band interpolation and Boltzmann transport (16 atoms, 10 bands, 3,575 irreducible k-points): 31 s on 32 vCPUs (AMD EPYC).", "Together these used 5.4 vCPU-hours."]}}